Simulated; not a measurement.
{"formula": "SrTi(AsO4)2", "space_group": "P-3", "property": "Bader charges", "method": {"name": "r²SCAN, with Bader's analysis of the density", "program": "our DFT code", "known_error": "In our tests on over 100 crystals, our DFT code's and VASP's mean charges of an element differed by 0.01 e in the median, and by about 0.3 e at most, in perchlorates, where our DFT code's match a calculation with all the electrons."}, "notes": ["A Bader charge is not an oxidation state: in a salt it's usually smaller, and in an alloy it also counts how the atoms share the space.", "Our own script averages the atoms' charges, and gives any maximum of the density on a bond between two like atoms of a non-metal or metalloid to those atoms.", "The remaining notes are on the crystal's structure and ground state.", "In a wide-gap oxide of Ti, V, Nb, Ta, Mo or W, the gap in r²SCAN is typically 0 to 15% below the measured edge of absorption, by our tests."], "structure": {"cell": {"a": 5.113, "c": 7.154}, "sites": [["Sr", "1a", 0, 0, 0], ["Ti", "1b", 0, 0, 0.5], ["As", "2d", "1/3", "2/3", 0.2574], ["O", "2d", "1/3", "2/3", 0.0264], ["O", "6g", 0.0596, 0.3242, 0.3334]], "relaxed_in": "r²SCAN", "starting_structure": "a calculated one from the Alexandria database"}, "values": {"mean_charges_e": {"Sr": 1.71, "Ti": 2.44, "As": 2.85, "O": -1.23}, "mean_basin_volumes_Å3": {"Sr": 17.7, "Ti": 6.7, "As": 7.7, "O": 15.3}}, "ground_state": {"method": "r²SCAN", "program": "our DFT code", "energy_above_hull_meV_per_atom": 49, "magnetic_order": "none"}, "run_times": {"this_property": ["Our DFT code, r²SCAN single point with Bader charges (12 atoms, 288 k-points): 20 s on 4 vCPUs (Intel Xeon)."]}}